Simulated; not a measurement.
{"material": "amorphous B₀.₈Al₀.₂O₁.₅ on Si", "family": "amorphous insulators on silicon, germanium and other cubic channels", "design": {"channel": "Si", "host": "B", "guest": "Al", "share": 0.2, "nitrogen": 0}, "what": "one periodic stack of amorphous B₀.₈Al₀.₂O₁.₅ and Si(001), with two interfaces", "formula": "Al12B48O106Si88", "method": "A stack is periodic, with two abrupt interfaces on Si(001), and has no native oxide, interlayer, hydrogen or fixed charge. The insulator has just enough extra anions to take the electrons of the faces' cut bonds. The insulator was melted and quenched between the faces by the learned potential PET-MAD, with every mass set to 25 u, under restraints that keep the channel whole, its back bonds free of anions, the anions apart and the film unpolarised. Then r²SCAN relaxed it for up to about eight steps at one k-point, with the channel's inner planes held, and lined up the two sides by the potentials at their atoms. The insulator's edges are medians over 6 cells of the glass alone, which PET-MAD quenched and r²SCAN relaxed. They are from PBE0 with 1/ε∞ of exact exchange, in one snapshot of PET-MAD's zero-point and 300 K vibrations. The channel's edges are HSE06's at r²SCAN's lattice, with the valence edge raised as spin–orbit coupling raises r²SCAN's. The code is our DFT code, but for the channel's lattice and spin–orbit shift and the glass's ε∞, which are VASP's.", "check_against_measurements": {"summary": "This method failed its check, against internal photoemission from one group on 12 channels and photoemission from seven groups on silicon. Between channels, a change in the insulator's conduction edge over the channel's valence edge was 0.68 eV off (root mean square), where 0.5 was allowed and predicting no change gives 0.70. A change of insulator was 0.69 eV off for electrons, against 0.64, and 0.87 for holes, against 0.92. Without silica, both were about twice as far off as predicting no change. Against internal photoemission, the conduction edges of insulators other than silica lay 0.5 eV too low on silicon, on average, and 0.5 eV too high on germanium. Barriers for holes were 0.7 eV too high on average, and Al₂O₃'s and HfO₂'s on silicon 0.9 to 2.3 eV too high. Nine of the alloy channels weren't compared, SiGe among them. The channel's gap, which the barrier for electrons subtracts, is unchecked, as are the density, the permittivity and the bonds.", "properties": {}}, "caveats": ["The potential feels no long-range field, and it sets where the ions near the interface end up, and so the interface's dipole. Melting eight pairs again in r²SCAN moved their mean barriers by up to 0.7 eV, and the standard errors leave that out.", "A stack has a gap if r²SCAN gives it over 0.3 eV at its one k-point. The others are averaged in, and the mean is unsound if they are the majority.", "By our own rule, a cell is partly crystallised if its cations' strongest Bragg peak is over half a perfect crystal's. Glassy ones have 0.15 to 0.4 of it, and some lie between.", "The hybrid's gaps of these glasses can miss those of real films by about 2 eV either way. Silica's is 9.9 eV against a measured 8.9 (Afanas'ev and Stesmans, 2000)."], "this_stack": {"electron_barrier_ev": 2.469, "hole_barrier_ev": 5.731, "r2scan_gap_at_one_k_point_ev": 0.763}, "mean_of_all_stacks": {"electron_barrier_ev": 2.571, "hole_barrier_ev": 5.628, "percent_with_a_gap": 90.0}, "partly_crystallised": false, "strongest_bragg_peak_of_the_cations": 0.169, "mean_atom_of_the_channel_faces": {"bonds_to_insulator_anions": 2.0, "bonds_to_insulator_cations": 0.0, "bonds_along_the_face": 0.0, "share_with_under_four_bonds": 0.0}, "largest_force_left_ev_angstrom": 0.28, "quench_ps": 13.8, "structure_from_learned_potential": {"lattice_angstrom": [[10.88, 0.0, 0.0], [0.0, 10.88, 0.0], [0.0, 0.0, 34.466]], "sites_fractional": [["Si", 0.0297, 0.026, 0.399], ["Si", 0.2249, 0.236, 0.3925], ["Si", 0.9688, 0.4708, 0.4001], ["Si", 0.2763, 0.7665, 0.3954], ["Si", 0.47, 0.9865, 0.4013], ["Si", 0.7685, 0.2562, 0.4017], ["Si", 0.5226, 0.5177, 0.395], ["Si", 0.721, 0.7237, 0.3955], ["Si", 0.1134, 0.3761, 0.3559], ["Si", 0.3724, 0.1246, 0.3567], ["Si", 0.1276, 0.8753, 0.3581], ["Si", 0.3793, 0.6244, 0.3553], ["Si", 0.6318, 0.3688, 0.3578], ["Si", 0.8789, 0.1252, 0.3583], ["Si", 0.62, 0.88, 0.3601], ["Si", 0.8708, 0.6191, 0.358], ["Si", 0.9967, 0.2478, 0.3157], ["Si", 0.2492, 0.9986, 0.3163], ["Si", 0.9986, 0.7491, 0.3186], ["Si", 0.2478, 0.4994, 0.3173], ["Si", 0.5008, 0.2501, 0.3175], ["Si", 0.7505, 0.9996, 0.3188], ["Si", 0.5017, 0.7538, 0.3166], ["Si", 0.749, 0.4972, 0.3164], ["Si", 0.125, 0.125, 0.2762], ["Si", 0.375, 0.375, 0.2762], ["Si", 0.125, 0.625, 0.2762], ["Si", 0.375, 0.875, 0.2762], ["Si", 0.625, 0.125, 0.2762], ["Si", 0.875, 0.375, 0.2762], ["Si", 0.625, 0.625, 0.2762], ["Si", 0.875, 0.875, 0.2762], ["Si", 0.0, 0.0, 0.2367], ["Si", 0.25, 0.25, 0.2367], ["Si", 0.0, 0.5, 0.2367], ["Si", 0.25, 0.75, 0.2367], ["Si", 0.5, 0.0, 0.2367], ["Si", 0.75, 0.25, 0.2367], ["Si", 0.5, 0.5, 0.2367], ["Si", 0.75, 0.75, 0.2367], ["Si", 0.125, 0.375, 0.1973], ["Si", 0.375, 0.125, 0.1973], ["Si", 0.125, 0.875, 0.1973], ["Si", 0.375, 0.625, 0.1973], ["Si", 0.625, 0.375, 0.1973], ["Si", 0.875, 0.125, 0.1973], ["Si", 0.625, 0.875, 0.1973], ["Si", 0.875, 0.625, 0.1973], ["Si", 0.0, 0.25, 0.1578], ["Si", 0.25, 0.0, 0.1578], ["Si", 0.0, 0.75, 0.1578], ["Si", 0.25, 0.5, 0.1578], ["Si", 0.5, 0.25, 0.1578], ["Si", 0.75, 0.0, 0.1578], ["Si", 0.5, 0.75, 0.1578], ["Si", 0.75, 0.5, 0.1578], ["Si", 0.125, 0.125, 0.1184], ["Si", 0.375, 0.375, 0.1184], ["Si", 0.125, 0.625, 0.1184], ["Si", 0.375, 0.875, 0.1184], ["Si", 0.625, 0.125, 0.1184], ["Si", 0.875, 0.375, 0.1184], ["Si", 0.625, 0.625, 0.1184], ["Si", 0.875, 0.875, 0.1184], ["Si", 0.0043, 0.0006, 0.0793], ["Si", 0.2528, 0.2435, 0.0808], ["Si", 0.999, 0.5061, 0.0803], ["Si", 0.2467, 0.7492, 0.0776], ["Si", 0.4988, 0.0021, 0.0796], ["Si", 0.7471, 0.2506, 0.0792], ["Si", 0.5014, 0.4997, 0.0779], ["Si", 0.748, 0.7493, 0.0801], ["Si", 0.1278, 0.374, 0.0462], ["Si", 0.3723, 0.1216, 0.0392], ["Si", 0.1238, 0.8783, 0.0374], ["Si", 0.374, 0.6232, 0.0384], ["Si", 0.6237, 0.3712, 0.0378], ["Si", 0.878, 0.1268, 0.0421], ["Si", 0.6236, 0.8751, 0.0421], ["Si", 0.8744, 0.6303, 0.0406], ["Si", 0.9818, 0.2799, 0.0076], ["Si", 0.2719, 0.9786, 0.9979], ["Si", 0.9683, 0.781, 0.0013], ["Si", 0.2708, 0.4632, 0.0054], ["Si", 0.4796, 0.2585, 0.9994], ["Si", 0.7645, 0.9881, 0.0057], ["Si", 0.4815, 0.7729, 0.0027], ["Si", 0.7735, 0.4827, 0.0034], ["O", 0.8276, 0.8129, 0.6504], ["B", 0.5529, 0.9624, 0.5581], ["O", 0.6925, 0.4882, 0.5137], ["O", 0.1829, 0.0048, 0.6681], ["Al", 0.8687, 0.544, 0.6433], ["B", 0.3075, 0.6496, 0.7369], ["O", 0.229, 0.0316, 0.9558], ["O", 0.7907, 0.0264, 0.6445], ["Al", 0.7275, 0.4055, 0.7908], ["O", 0.4596, 0.4582, 0.4339], ["O", 0.5841, 0.3124, 0.5355], ["O", 0.3108, 0.6046, 0.8303], ["O", 0.9577, 0.2113, 0.7847], ["O", 0.6934, 0.07, 0.9738], ["B", 0.3017, 0.0204, 0.6819], ["O", 0.656, 0.6527, 0.5562], ["O", 0.0931, 0.5868, 0.8311], ["B", 0.1518, 0.8964, 0.6514], ["O", 0.2569, 0.1902, 0.8433], ["O", 0.139, 0.3207, 0.5491], ["O", 0.8646, 0.8856, 0.9907], ["O", 0.1289, 0.5804, 0.4981], ["B", 0.8276, 0.9378, 0.6678], ["B", 0.2815, 0.6718, 0.9134], ["B", 0.5014, 0.3705, 0.6284], ["O", 0.6084, 0.284, 0.8827], ["B", 0.2943, 0.1332, 0.5194], ["O", 0.5485, 0.7175, 0.9646], ["B", 0.1492, 0.3022, 0.5091], ["O", 0.3572, 0.3331, 0.7097], ["O", 0.4273, 0.718, 0.6592], ["B", 0.3369, 0.2166, 0.7264], ["O", 0.5144, 0.1104, 0.8557], ["B", 0.9414, 0.1957, 0.8252], ["B", 0.9956, 0.8944, 0.4716], ["O", 0.4021, 0.6963, 0.9151], ["B", 0.0785, 0.4936, 0.4747], ["O", 0.8928, 0.1974, 0.6719], ["O", 0.1108, 0.8682, 0.4886], ["O", 0.7238, 0.545, 0.9641], ["O", 0.3868, 0.9257, 0.6773], ["O", 0.4736, 0.2561, 0.4558], ["O", 0.3041, 0.9966, 0.8189], ["B", 0.6381, 0.1857, 0.754], ["B", 0.7314, 0.7411, 0.63], ["B", 0.9581, 0.7749, 0.6422], ["O", 0.8679, 0.3672, 0.4126], ["O", 0.7354, 0.6929, 0.4936], ["O", 0.8755, 0.1, 0.8375], ["O", 0.353, 0.5516, 0.7128], ["O", 0.1831, 0.4949, 0.9678], ["O", 0.4482, 0.9315, 0.7725], ["O", 0.8802, 0.3806, 0.9944], ["B", 0.8259, 0.15, 0.6431], ["O", 0.7448, 0.3843, 0.8394], ["O", 0.374, 0.3641, 0.9891], ["Al", 0.9979, 0.707, 0.8444], ["O", 0.317, 0.1963, 0.5593], ["O", 0.0275, 0.8765, 0.6451], ["O", 0.007, 0.8459, 0.8196], ["B", 0.2225, 0.9058, 0.5099], ["Al", 0.9561, 0.4982, 0.7339], ["O", 0.108, 0.3914, 0.6616], ["O", 0.0523, 0.2385, 0.9676], ["O", 0.98, 0.6585, 0.6362], ["O", 0.3323, 0.1225, 0.7003], ["O", 0.9836, 0.9665, 0.4404], ["O", 0.8848, 0.4189, 0.7741], ["B", 0.0883, 0.7303, 0.742], ["B", 0.6023, 0.0971, 0.9472], ["O", 0.8637, 0.9402, 0.7057], ["O", 0.884, 0.4821, 0.69], ["Al", 0.1972, 0.7133, 0.4825], ["O", 0.4729, 0.3091, 0.8292], ["O", 0.2273, 0.3005, 0.612], ["O", 0.3793, 0.8763, 0.991], ["O", 0.2906, 0.3232, 0.4252], ["B", 0.4638, 0.1392, 0.4685], ["B", 0.3569, 0.6954, 0.8078], ["O", 0.3744, 0.8728, 0.409], ["O", 0.6632, 0.3043, 0.7598], ["O", 0.599, 0.031, 0.9143], ["B", 0.6764, 0.3911, 0.5396], ["O", 0.1331, 0.3666, 0.9137], ["B", 0.2193, 0.0642, 0.9177], ["B", 0.6298, 0.7647, 0.569], ["B", 0.3532, 0.8166, 0.6594], ["B", 0.3515, 0.4329, 0.7329], ["O", 0.0184, 0.3406, 0.73], ["O", 0.7873, 0.7838, 0.4335], ["O", 0.0818, 0.3712, 0.4841], ["O", 0.6608, 0.8074, 0.6051], ["O", 0.2793, 0.0175, 0.8873], ["O", 0.6916, 0.5682, 0.789], ["O", 0.6789, 0.8829, 0.7379], ["Al", 0.5658, 0.9923, 0.7476], ["O", 0.0204, 0.7242, 0.9617], ["O", 0.197, 0.7559, 0.9241], ["O", 0.5896, 0.5858, 0.9114], ["B", 0.514, 0.6665, 0.9298], ["Al", 0.9664, 0.3377, 0.674], ["B", 0.3843, 0.9118, 0.8046], ["O", 0.4975, 0.2796, 0.6065], ["O", 0.2406, 0.5519, 0.9044], ["B", 0.8106, 0.3288, 0.6001], ["B", 0.5974, 0.0326, 0.8739], ["O", 0.2351, 0.8069, 0.644], ["O", 0.0216, 0.5285, 0.4405], ["O", 0.567, 0.8519, 0.546], ["B", 0.1985, 0.4015, 0.6355], ["O", 0.2266, 0.703, 0.4341], ["O", 0.0571, 0.8477, 0.7527], ["B", 0.2246, 0.2752, 0.5742], ["O", 0.1324, 0.1312, 0.4115], ["B", 0.6873, 0.5208, 0.9268], ["O", 0.2013, 0.7053, 0.7257], ["B", 0.6975, 0.3682, 0.8745], ["B", 0.0696, 0.7369, 0.9251], ["B", 0.5299, 0.2365, 0.8543], ["O", 0.839, 0.672, 0.8346], ["O", 0.6733, 0.9601, 0.8531], ["O", 0.0055, 0.6393, 0.7477], ["O", 0.1386, 0.1627, 0.9094], ["O", 0.8876, 0.3955, 0.6243], ["B", 0.696, 0.6096, 0.5198], ["O", 0.2257, 0.2135, 0.4956], ["B", 0.2829, 0.0676, 0.8494], ["Al", 0.1467, 0.2932, 0.8615], ["O", 0.7606, 0.3893, 0.5698], ["Al", 0.4849, 0.212, 0.5573], ["O", 0.2711, 0.5021, 0.6335], ["O", 0.7442, 0.4328, 0.9063], ["O", 0.3392, 0.4379, 0.7708], ["Al", 0.3357, 0.3082, 0.8026], ["O", 0.9023, 0.8306, 0.4893], ["O", 0.7149, 0.1763, 0.4347], ["O", 0.5115, 0.4614, 0.6513], ["B", 0.1018, 0.2553, 0.9333], ["O", 0.4292, 0.1242, 0.508], ["O", 0.2928, 0.8044, 0.5125], ["O", 0.9972, 0.2728, 0.8503], ["O", 0.0002, 0.7271, 0.894], ["O", 0.3228, 0.1998, 0.7646], ["Al", 0.7644, 0.0153, 0.815], ["O", 0.3707, 0.6819, 0.7683], ["O", 0.6672, 0.0906, 0.782], ["O", 0.5182, 0.186, 0.9592], ["B", 0.9552, 0.3132, 0.7634], ["B", 0.4075, 0.3444, 0.438], ["O", 0.2207, 0.4077, 0.834], ["O", 0.7322, 0.6223, 0.6355], ["B", 0.8073, 0.768, 0.4717], ["B", 0.2056, 0.5353, 0.8307], ["O", 0.238, 0.0166, 0.5256], ["O", 0.3897, 0.8019, 0.8251], ["O", 0.8578, 0.9214, 0.7756], ["B", 0.9792, 0.8714, 0.7831], ["O", 0.7857, 0.2093, 0.61], ["B", 0.1865, 0.4751, 0.9291], ["O", 0.483, 0.0381, 0.4464], ["O", 0.5763, 0.1346, 0.724], ["B", 0.7968, 0.9127, 0.7379], ["Al", 0.3859, 0.5647, 0.6601], ["O", 0.5448, 0.0657, 0.5729], ["B", 0.7641, 0.6233, 0.8118], ["O", 0.6198, 0.6221, 0.4111]]}, "structure_after_r2scan": {"lattice_angstrom": [[10.88, 0.0, 0.0], [0.0, 10.88, 0.0], [0.0, 0.0, 34.466]], "sites_fractional": [["Si", 0.0338, 0.0301, 0.3947], ["Si", 0.2261, 0.2405, 0.3886], ["Si", 0.9693, 0.4732, 0.3965], ["Si", 0.2766, 0.77, 0.3912], ["Si", 0.4723, 0.9872, 0.3961], ["Si", 0.7688, 0.259, 0.3988], ["Si", 0.5238, 0.5238, 0.3919], ["Si", 0.724, 0.7274, 0.3924], ["Si", 0.1131, 0.3795, 0.3535], ["Si", 0.3748, 0.1287, 0.3544], ["Si", 0.1275, 0.8773, 0.3558], ["Si", 0.3795, 0.6266, 0.3532], ["Si", 0.6314, 0.3718, 0.3571], ["Si", 0.8792, 0.1275, 0.3572], ["Si", 0.6235, 0.883, 0.3579], ["Si", 0.8725, 0.6219, 0.3562], ["Si", 0.997, 0.2481, 0.3145], ["Si", 0.2508, 0.0008, 0.3151], ["Si", 0.9994, 0.7501, 0.317], ["Si", 0.249, 0.5005, 0.3159], ["Si", 0.5032, 0.2533, 0.3162], ["Si", 0.7534, 0.0021, 0.3173], ["Si", 0.5037, 0.7552, 0.3153], ["Si", 0.7491, 0.4979, 0.3156], ["Si", 0.125, 0.125, 0.2762], ["Si", 0.375, 0.375, 0.2762], ["Si", 0.125, 0.625, 0.2762], ["Si", 0.375, 0.875, 0.2762], ["Si", 0.625, 0.125, 0.2762], ["Si", 0.875, 0.375, 0.2762], ["Si", 0.625, 0.625, 0.2762], ["Si", 0.875, 0.875, 0.2762], ["Si", 0.0, 0.0, 0.2367], ["Si", 0.25, 0.25, 0.2367], ["Si", 0.0, 0.5, 0.2367], ["Si", 0.25, 0.75, 0.2367], ["Si", 0.5, 0.0, 0.2367], ["Si", 0.75, 0.25, 0.2367], ["Si", 0.5, 0.5, 0.2367], ["Si", 0.75, 0.75, 0.2367], ["Si", 0.125, 0.375, 0.1973], ["Si", 0.375, 0.125, 0.1973], ["Si", 0.125, 0.875, 0.1973], ["Si", 0.375, 0.625, 0.1973], ["Si", 0.625, 0.375, 0.1973], ["Si", 0.875, 0.125, 0.1973], ["Si", 0.625, 0.875, 0.1973], ["Si", 0.875, 0.625, 0.1973], ["Si", 0.0, 0.25, 0.1578], ["Si", 0.25, 0.0, 0.1578], ["Si", 0.0, 0.75, 0.1578], ["Si", 0.25, 0.5, 0.1578], ["Si", 0.5, 0.25, 0.1578], ["Si", 0.75, 0.0, 0.1578], ["Si", 0.5, 0.75, 0.1578], ["Si", 0.75, 0.5, 0.1578], ["Si", 0.125, 0.125, 0.1184], ["Si", 0.375, 0.375, 0.1184], ["Si", 0.125, 0.625, 0.1184], ["Si", 0.375, 0.875, 0.1184], ["Si", 0.625, 0.125, 0.1184], ["Si", 0.875, 0.375, 0.1184], ["Si", 0.625, 0.625, 0.1184], ["Si", 0.875, 0.875, 0.1184], ["Si", 0.005, 0.9997, 0.0788], ["Si", 0.2523, 0.2438, 0.0801], ["Si", 0.9998, 0.5057, 0.0793], ["Si", 0.247, 0.748, 0.077], ["Si", 0.5007, 0.0, 0.0789], ["Si", 0.7479, 0.2496, 0.0788], ["Si", 0.5018, 0.4985, 0.0774], ["Si", 0.7494, 0.7481, 0.0789], ["Si", 0.1276, 0.3731, 0.0441], ["Si", 0.3736, 0.1209, 0.0385], ["Si", 0.1231, 0.8761, 0.0359], ["Si", 0.3735, 0.6207, 0.0371], ["Si", 0.6244, 0.3699, 0.0366], ["Si", 0.8782, 0.1256, 0.0411], ["Si", 0.624, 0.8731, 0.0399], ["Si", 0.8759, 0.6291, 0.0379], ["Si", 0.9801, 0.2788, 0.0058], ["Si", 0.2745, 0.9766, 0.9978], ["Si", 0.9685, 0.7812, 0.9978], ["Si", 0.2725, 0.4598, 0.0029], ["Si", 0.4796, 0.2573, 0.9981], ["Si", 0.7668, 0.9869, 0.0039], ["Si", 0.479, 0.7705, 0.0008], ["Si", 0.7744, 0.479, 0.0013], ["O", 0.8052, 0.8143, 0.6442], ["B", 0.5574, 0.9642, 0.5522], ["O", 0.7009, 0.4983, 0.5045], ["O", 0.1527, 0.0089, 0.6689], ["Al", 0.8612, 0.5434, 0.6389], ["B", 0.3031, 0.6536, 0.7365], ["O", 0.231, 0.0322, 0.9552], ["O", 0.7738, 0.0268, 0.6334], ["Al", 0.7384, 0.3807, 0.7875], ["O", 0.4582, 0.4657, 0.4307], ["O", 0.5979, 0.3164, 0.5242], ["O", 0.2461, 0.618, 0.8236], ["O", 0.9815, 0.1792, 0.7744], ["O", 0.7001, 0.0707, 0.971], ["B", 0.2686, 0.0246, 0.685], ["O", 0.6419, 0.6478, 0.5503], ["O", 0.0427, 0.554, 0.8336], ["B", 0.125, 0.9028, 0.6504], ["O", 0.2799, 0.202, 0.8467], ["O", 0.1567, 0.3327, 0.5443], ["O", 0.8655, 0.8865, 0.9862], ["O", 0.1345, 0.583, 0.494], ["B", 0.8023, 0.943, 0.6598], ["B", 0.274, 0.6677, 0.9096], ["B", 0.4687, 0.3778, 0.6168], ["O", 0.6187, 0.3147, 0.8831], ["B", 0.3053, 0.1379, 0.514], ["O", 0.5389, 0.7143, 0.9612], ["B", 0.1573, 0.3063, 0.5043], ["O", 0.3352, 0.3354, 0.7106], ["O", 0.3975, 0.7232, 0.66], ["B", 0.3128, 0.2219, 0.7293], ["O", 0.541, 0.1348, 0.8541], ["B", 0.9536, 0.1628, 0.8148], ["B", 0.0076, 0.8997, 0.4673], ["O", 0.3968, 0.6793, 0.9099], ["B", 0.0825, 0.4971, 0.4705], ["O", 0.8691, 0.1972, 0.6631], ["O", 0.1248, 0.8786, 0.4838], ["O", 0.7202, 0.5396, 0.9618], ["O", 0.3561, 0.931, 0.6802], ["O", 0.4743, 0.2565, 0.4455], ["O", 0.3524, 0.0216, 0.8206], ["B", 0.6166, 0.1699, 0.7512], ["B", 0.7096, 0.7328, 0.6275], ["B", 0.9363, 0.7799, 0.6368], ["O", 0.8684, 0.3711, 0.409], ["O", 0.7431, 0.7112, 0.4937], ["O", 0.867, 0.0804, 0.8232], ["O", 0.3417, 0.553, 0.7129], ["O", 0.1876, 0.4918, 0.9642], ["O", 0.4233, 0.912, 0.7672], ["O", 0.8805, 0.3779, 0.989], ["B", 0.8112, 0.1504, 0.6324], ["O", 0.7648, 0.3751, 0.836], ["O", 0.3743, 0.361, 0.9851], ["Al", 0.9675, 0.6927, 0.843], ["O", 0.3335, 0.2078, 0.553], ["O", 0.0033, 0.8834, 0.6404], ["O", 0.976, 0.8045, 0.8064], ["B", 0.2357, 0.9085, 0.5062], ["Al", 0.9652, 0.4702, 0.7289], ["O", 0.1001, 0.332, 0.6413], ["O", 0.0509, 0.2317, 0.9655], ["O", 0.9612, 0.6654, 0.6288], ["O", 0.2935, 0.126, 0.7043], ["O", 0.9887, 0.9715, 0.4367], ["O", 0.8897, 0.3801, 0.7653], ["B", 0.0837, 0.7064, 0.7363], ["B", 0.6061, 0.0983, 0.9462], ["O", 0.8294, 0.9503, 0.6979], ["O", 0.9025, 0.477, 0.6833], ["Al", 0.2025, 0.7165, 0.4787], ["O", 0.481, 0.3282, 0.8296], ["O", 0.2771, 0.3489, 0.6021], ["O", 0.3791, 0.8744, 0.9869], ["O", 0.288, 0.3334, 0.4208], ["B", 0.4733, 0.1434, 0.4608], ["B", 0.3183, 0.6994, 0.8055], ["O", 0.3748, 0.8763, 0.4045], ["O", 0.659, 0.2825, 0.7587], ["O", 0.6036, 0.0344, 0.9121], ["B", 0.6886, 0.3966, 0.5286], ["O", 0.1244, 0.3629, 0.911], ["B", 0.2285, 0.0656, 0.9179], ["B", 0.6131, 0.7571, 0.5648], ["B", 0.3249, 0.8228, 0.6609], ["B", 0.349, 0.4349, 0.7341], ["O", 0.022, 0.3139, 0.7188], ["O", 0.7924, 0.7854, 0.4307], ["O", 0.0886, 0.3735, 0.4794], ["O", 0.6326, 0.7918, 0.6026], ["O", 0.2979, 0.024, 0.888], ["O", 0.7064, 0.5435, 0.7821], ["O", 0.6441, 0.8761, 0.7242], ["Al", 0.5336, 0.9812, 0.7407], ["O", 0.0183, 0.7287, 0.9566], ["O", 0.1945, 0.7584, 0.918], ["O", 0.5929, 0.5891, 0.9079], ["B", 0.5089, 0.6615, 0.9268], ["Al", 0.9626, 0.3251, 0.6647], ["B", 0.3757, 0.9131, 0.8031], ["O", 0.5143, 0.2948, 0.5957], ["O", 0.2235, 0.5514, 0.8997], ["B", 0.8102, 0.3312, 0.5902], ["B", 0.6041, 0.0407, 0.8725], ["O", 0.2106, 0.8159, 0.6427], ["O", 0.0232, 0.5323, 0.4369], ["O", 0.5638, 0.8516, 0.5415], ["B", 0.1926, 0.4018, 0.6291], ["O", 0.2272, 0.7077, 0.4304], ["O", 0.0037, 0.8051, 0.7379], ["B", 0.2512, 0.2962, 0.5671], ["O", 0.1358, 0.1347, 0.4075], ["B", 0.6938, 0.5306, 0.9235], ["O", 0.2037, 0.7238, 0.7252], ["B", 0.7167, 0.3847, 0.872], ["B", 0.0662, 0.7452, 0.9202], ["B", 0.5438, 0.2607, 0.8552], ["O", 0.8038, 0.6621, 0.8367], ["O", 0.6614, 0.9557, 0.8497], ["O", 0.0433, 0.5927, 0.7451], ["O", 0.144, 0.1605, 0.9074], ["O", 0.8729, 0.3983, 0.6179], ["B", 0.697, 0.6174, 0.5143], ["O", 0.2284, 0.2126, 0.4911], ["B", 0.3123, 0.0804, 0.8521], ["Al", 0.1462, 0.2813, 0.8608], ["O", 0.7765, 0.3909, 0.5577], ["Al", 0.5019, 0.2176, 0.5478], ["O", 0.2162, 0.5166, 0.6419], ["O", 0.7665, 0.4632, 0.8991], ["O", 0.3596, 0.4403, 0.7717], ["Al", 0.339, 0.3167, 0.8054], ["O", 0.9184, 0.8301, 0.4848], ["O", 0.7162, 0.1837, 0.4332], ["O", 0.4637, 0.4688, 0.6402], ["B", 0.1019, 0.2511, 0.932], ["O", 0.4392, 0.135, 0.501], ["O", 0.3004, 0.8035, 0.5092], ["O", 0.0139, 0.2277, 0.8415], ["O", 0.9964, 0.7463, 0.8885], ["O", 0.3035, 0.2104, 0.7677], ["Al", 0.7441, 0.9977, 0.809], ["O", 0.3634, 0.6754, 0.769], ["O", 0.6453, 0.0649, 0.7748], ["O", 0.5203, 0.1852, 0.9574], ["B", 0.9656, 0.2787, 0.7533], ["B", 0.4061, 0.3515, 0.4328], ["O", 0.2045, 0.4044, 0.8309], ["O", 0.7185, 0.6156, 0.6353], ["B", 0.817, 0.7741, 0.4686], ["B", 0.1624, 0.5261, 0.8292], ["O", 0.2595, 0.0183, 0.5221], ["O", 0.3425, 0.808, 0.823], ["O", 0.8215, 0.8942, 0.766], ["B", 0.9392, 0.8336, 0.7711], ["O", 0.7868, 0.2091, 0.5978], ["B", 0.1797, 0.4729, 0.926], ["O", 0.4923, 0.0379, 0.4411], ["O", 0.5423, 0.132, 0.7219], ["B", 0.7617, 0.9051, 0.7284], ["Al", 0.3521, 0.5701, 0.6596], ["O", 0.5588, 0.0705, 0.5649], ["B", 0.7514, 0.6012, 0.8108], ["O", 0.6211, 0.6281, 0.4078]]}, "definitions": "The barrier for holes is the channel's valence edge less the insulator's, and that for electrons is the insulator's conduction edge less the channel's. By our own rule, the glass's valence edge passes over one filled level for every 20 anions, which in oxides usually puts it 0.2 to 0.7 eV under the highest, and with nitrogen can put it further. Its conduction edge passes over up to as many empty levels that are spread over fewer than ten atoms.", "run_times": ["r²SCAN and HSE06 on the channel's crystal in our DFT code (8 atoms): 26 s on 16 vCPUs (Intel Xeon).", "melt, quench and vibrations of the glass with PET-MAD, 6 runs (125 atoms): 2,141 to 2,921 s each on 4 vCPUs (AMD EPYC).", "r²SCAN relaxation of the glass in our DFT code, 6 runs (125 atoms): 354 to 1,582 s each on 16 vCPUs (AMD EPYC, Intel Xeon).", "levels of the glass in our DFT code, once with HSE06 and twice with dielectric-dependent PBE0, 6 runs (125 atoms): 179 to 398 s each on 16 vCPUs (AMD EPYC, Intel Xeon).", "melt and quench of the insulator on the channel with PET-MAD, 10 runs (254 atoms): 858 to 1,445 s each on 16 vCPUs (AMD EPYC, Intel Xeon).", "r²SCAN relaxation of the stack in our DFT code, 10 runs (254 atoms): 155 to 271 s each on 16 vCPUs (AMD EPYC, Intel Xeon)."]}